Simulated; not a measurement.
{"formula": "HgGa2Se3S", "space_group": "P1", "property": "electric field gradients and quadrupole couplings", "method": {"name": "r²SCAN+rVV10", "program": "dft", "known_error": "These runs use's own PAW data, which differ from the ground state's."}, "notes": ["The gradients are for atoms at rest. Vzz is the tensor's principal value of largest size. A coupling is the size of eQVzz/h, for the isotope's tabulated quadrupole moment Q (Stone, IAEA, INDC(NDS)-0833, 2021). A site's number counts its element's sites in the structure's order.", "Spin–orbit coupling is left out, which can move the gradients at and beside Hg. In our tests it moved some heavy elements' by next to nothing, and Bi's in Bi₂Se₃ by over half.", "We haven't compared a gradient at Hg with measurement, so the known error doesn't cover it.", "The remaining notes are on the crystal's structure and ground state.", "The gap in r²SCAN+rVV10 is typically 20 to 30% too narrow, by our tests."], "values": {"sites": {"Hg": {"Vzz_1e21_V_per_m2": 5.4, "asymmetry": 0.59, "Vzz_axis": "at 47° to its shortest bond (to S)", "isotope": "201Hg", "quadrupole_coupling_size_MHz": 50.5, "highest_NQR_line_MHz": 26.7}, "Ga1": {"Vzz_1e21_V_per_m2": 1.87, "asymmetry": 0.32, "isotope": "69Ga", "quadrupole_coupling_size_MHz": 7.74, "highest_NQR_line_MHz": 3.93}, "Ga2": {"Vzz_1e21_V_per_m2": -1.58, "asymmetry": 0.61, "isotope": "69Ga", "quadrupole_coupling_size_MHz": 6.52, "highest_NQR_line_MHz": 3.46}, "Se1": {"Vzz_1e21_V_per_m2": -16.1, "asymmetry": 0.46}, "Se2": {"Vzz_1e21_V_per_m2": -16.3, "asymmetry": 0.52}, "Se3": {"Vzz_1e21_V_per_m2": -16.5, "asymmetry": 0.46}, "S": {"Vzz_1e21_V_per_m2": -9.12, "asymmetry": 0.46, "isotope": "33S", "quadrupole_coupling_size_MHz": 15.3, "highest_NQR_line_MHz": 7.92}}}, "structure": {"cell": {"a": 5.682, "b": 5.729, "c": 6.647, "alpha": 115.34, "beta": 114.49, "gamma": 90.75}, "sites": [["Hg", "1a", 0, 0, 0], ["Ga", "1a", 0.2508, 0.741, 0.4942], ["Ga", "1a", 0.4926, 0.4952, 0.0028], ["Se", "1a", 0.1141, 0.576, 0.7174], ["Se", "1a", 0.5998, 0.1371, 0.7192], ["Se", "1a", 0.8617, 0.8769, 0.2837], ["S", "1a", 0.3974, 0.4049, 0.2683]], "relaxed_in": "r²SCAN+rVV10", "starting_structure": "a calculated one from the Open Quantum Materials Database"}, "ground_state": {"method": "r²SCAN+rVV10", "program": "dft", "energy_above_hull_meV_per_atom": 3, "magnetic_order": "none"}, "run_times": {"this_property": ["r²SCAN+rVV10 single point with electric field gradients (7 atoms, 280 k-points): 86 s on 4 vCPUs (Intel Xeon)."]}}